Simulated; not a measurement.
{"formula": "CaRhRuO6", "space_group": "P-31c", "property": "magnetic ground state among collinear orders", "method": {"name": "r²SCAN", "program": "dft", "known_error": "On insulators without a U in our tests, it told rightly whether a magnet has a net moment or is an antiferromagnet in 124 of 135, missed measured ordered moments by 0.4 μB on average, and gave an order to 9 of 22 that really have none. Its competing phases and elements may have used one too. Put on one zero, their energies agreed within 0.13 meV per atom in nine of ten, but about one magnetic run in fifty ended in another state."}, "notes": ["The moments are spins alone, and a site's is that within a sphere whose radius is about 0.4 of its atom's shortest bond. That holds only a third to three quarters of a 4d or 5d ion's spin.", "The ground state leaves out spin–orbit coupling, which is strong on Rh and Ru, and can change or remove the moments, and with them the order and any gap."], "caution": "Some of these results are doubtful; see the notes after them.", "values": {"magnetic_order": "antiferromagnetic", "kind_of_order_is_decided_in_this_method": false, "net_moment_μB_per_formula_unit": 0.0, "site_moments_μB": {"Rh": [0.6, -0.6], "Ru": [1.18, -1.18]}, "list_of_orders": [{"order": "the ground state's order (spins opposed in all of the Rh–Ru pairs at 2.99 Å, none at 4.88 Å and none of the Ru–Ru pairs at 5.18 Å)", "energy_meV_per_magnetic_atom": -0.9}, {"order": "spins opposed in all of the Rh–Ru pairs at 2.99 Å, half at 4.88 Å and none of the Ru–Ru pairs at 5.18 Å", "energy_meV_per_magnetic_atom": -0.1}, {"order": "Rh opposed to Ru (spins opposed in all of the Rh–Ru pairs at 2.99 Å, all at 4.88 Å and none of the Ru–Ru pairs at 5.18 Å)", "energy_meV_per_magnetic_atom": 0}]}, "structure": {"cell": {"a": 5.18, "c": 9.759}, "sites": [["Ca", "2b", 0, 0, 0], ["Rh", "2c", "1/3", "2/3", 0.25], ["Ru", "2d", "2/3", "1/3", 0.25], ["O", "12i", 0.0046, 0.3782, 0.6425]], "relaxed_in": "r²SCAN", "starting_structure": "a calculated one from the Alexandria database"}, "ground_state": {"method": "r²SCAN", "program": "dft", "energy_above_hull_meV_per_atom": 55}, "notes_on_the_results": {"notes": ["By their coarse meshes of k-points, the list's energies can be several meV off.", "The magnetic order is undecided, since the lowest states are too close to rank with confidence. One of them has a net moment of 1.0 μB per formula unit, and the values are for another. Spins are opposed in all of the Rh–Ru pairs at 2.99 Å. The spins form alternating (100) layers, 1.5 to 3.0 Å apart.", "This is the lowest state found from 14 collinear starts. The list's distances and energies, per Rh or Ru atom, are from rougher runs with fewer k-points, on the structure relaxed from parallel spins. With the full k-points, and relaxed only where that promised a gain, this state lies 0.9 meV per Rh or Ru atom below the state that parallel spins led to. Relaxing this order promised next to no gain, so its structure is the one to which the parallel start relaxed. Some spins of a parallel start turned over by themselves, so there is no relaxed parallel state to compare with. The list leaves out further states, from +55 up.", "Without a U, the gap in r²SCAN of a compound with moments on an open d shell can be several times too narrow."]}}